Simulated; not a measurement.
{"formula": "SrAgZnGe2", "space_group": "I-4m2", "property": "relaxed structure and formation energy", "method": {"name": "r²SCAN", "program": "dft", "known_error": "On alloys and other crystals with few anions or none in our tests, it missed measured formation enthalpies by 0.05 eV per atom and volumes by 1.5% on average. Its competing phases and elements may have used any of our builds. Put on one zero, their energies agreed within 0.13 meV per atom in nine of ten, but about one magnetic run in fifty ended in another state."}, "notes": ["A learned potential took the relaxation's first steps, and DFT finished it. No distortion of lower symmetry was looked for, except any that an order of spins or orbitals brings, so the crystal may be unstable against one.", "The hull is built from a list of measured and predicted phases of these elements, in the same method. Most of those were relaxed by a learned potential and then loosely by DFT, which in a few left the potential's cell as it was.", "In our tests the cohesive energies of 22 transition metals missed by 0.4 eV per atom on average, and a compound carries its elements' errors in proportion.", "The states at the Fermi level are averaged over about 0.1 eV.", "The formation energy is relative to fcc Sr (ferromagnetic in r²SCAN, unlike the real metal; the moments lower that metal by about 8 meV per Sr atom), fcc Ag, hcp Zn and diamond Ge.", "Our list of phases has no other structure of this formula, so none was compared."], "structure": {"cell": {"a": 4.377, "c": 10.887}, "sites": [["Sr", "2a", 0, 0, 0], ["Ag", "2c", 0, 0.5, 0.25], ["Zn", "2d", 0, 0.5, 0.75], ["Ge", "4e", 0, 0, 0.3852]], "relaxed_in": "r²SCAN", "before_relaxation": {"source": "a calculated one from the Open Quantum Materials Database", "space_group": "I-4m2", "cell": {"a": 4.421, "c": 10.945}, "sites": [["Sr", "2a", 0, 0, 0], ["Ag", "2c", 0, 0.5, 0.25], ["Zn", "2d", 0, 0.5, 0.75], ["Ge", "4e", 0, 0, 0.3845]]}}, "values": {"formation_energy_eV_per_atom": -0.404, "energy_above_hull_meV_per_atom": 0, "cohesive_energy_eV_per_atom": 3.18, "band_gap_eV": 0.0, "states_at_fermi_level_per_eV_per_atom": 0.21, "unenhanced_sommerfeld_coefficient_mJ_per_K2_per_mol_of_atoms": 0.51, "density_g_per_cm3": 6.47, "volume_Å3_per_atom": 20.86, "magnetic_order": "none", "dimensions_of_bonding": 3, "is_polar": false, "nearest_neighbours_Å": {"Ge–Ge": 2.5, "Ag–Ge": 2.64, "Zn–Ge": 2.64, "Sr–Ge": 3.34}, "neighbours": {"Sr": "8 Ge at 3.34 Å, 4 Ag at 3.49 Å and 4 Zn at 3.49 Å", "Ag": "4 Ge at 2.64 Å, 4 Zn at 3.10 Å and 4 Sr at 3.49 Å", "Zn": "4 Ge at 2.64 Å, 4 Ag at 3.10 Å and 4 Sr at 3.49 Å", "Ge": "1 Ge at 2.50 Å, 2 Ag at 2.64 Å, 2 Zn at 2.64 Å and 4 Sr at 3.34 Å"}, "lowest_mixture_of_other_formulas": [{"formula": "SrAg2Ge2", "space_group": "I4/mmm", "share_of_atoms": 0.5, "formation_energy_eV_per_atom": -0.362, "structure_is_from": "the Materials Project"}, {"formula": "SrZn2Ge2", "space_group": "I4/mmm", "share_of_atoms": 0.5, "formation_energy_eV_per_atom": -0.42, "structure_is_from": "the Materials Project"}], "energy_above_that_mixture_meV_per_atom": -13}, "notes_on_the_results": {"notes": ["The relaxed crystal is itself among the listed phases, one from Alexandria.", "No lower state came from starting with parallel spins."]}, "run_times": {"relaxation_and_ground_state": ["The learned potential PET-MAD, first guess at the structure, which DFT may not use (5 atoms): 11 s on 4 vCPUs (Intel Xeon).", "r²SCAN single point, 5 runs (5 atoms): from 6 s (75 k-points, spin-polarised) to 10 s (864 k-points) on 4 vCPUs (AMD EPYC), summing to 38 s.", "r²SCAN relaxation, 2 runs (5 atoms): 14 s (400 k-points, 5 steps) and 21 s (864 k-points, 4 steps) on 4 vCPUs (AMD EPYC).", "r²SCAN single point with band energies (5 atoms, 512 k-points, bands at 184 k-points): 17 s on 4 vCPUs (AMD EPYC).", "Together these used 6.7 vCPU-minutes."]}}